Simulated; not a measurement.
{"formula": "Hf7ZrO16", "space_group": "P-1", "property": "refractive index and optical absorption", "method": {"name": "r²SCAN by independent particles, moved to HSE06's gap, without excitons, local fields, phonons or spin–orbit coupling", "program": "dft", "known_error": "In our tests on 54 crystals with direct gaps over 1.2 eV, it missed the refractive index measured below the gap by 3% on average, while Abbe numbers were about a quarter too high, and absorption near the edge was often only half the measured."}, "notes": ["Coordinates of k are in the reciprocal axes of the conventional cell.", "The remaining notes are on the crystal's structure and ground state.", "The gap in r²SCAN is typically 20 to 30% too narrow, by our tests."], "values": {"refractive_index_at_long_wavelengths": 2.07, "electronic_permittivity": 4.29, "refractive_index_at_589_nm": 2.1, "refractive_index_at_589_nm_by_polarisation": {"at 44° from c": 2.06, "at 52° from b": 2.12, "at 48° from a": 2.13}, "birefringence_at_long_wavelengths": 0.069, "birefringence_at_589_nm": 0.074, "abbe_number": 47, "onset_of_direct_absorption_at_1_per_μm_eV": 5.67, "onset_above_band_gap_eV": 0.09, "onset_of_direct_absorption_at_10_per_μm_eV": 6.45, "direct_absorption_at_589_nm_per_μm": 0, "efficiency_of_an_ideal_solar_cell_0.5_μm_thick_by_direct_absorption_percent": 0.0}, "structure": {"cell": {"a": 8.501, "b": 8.502, "c": 9.49, "alpha": 110.88, "beta": 108.04, "gamma": 104.81}, "sites": [["Hf", "2i", 0.1248, 0.1172, 0.284], ["Hf", "2i", 0.1249, 0.6171, 0.784], ["Hf", "2i", 0.1667, 0.4087, 0.0337], ["Hf", "2i", 0.166, 0.9085, 0.5341], ["Hf", "2i", 0.3331, 0.091, 0.9659], ["Hf", "2i", 0.3327, 0.59, 0.4655], ["Hf", "2i", 0.375, 0.3833, 0.7161], ["Zr", "2i", 0.3758, 0.8832, 0.2169], ["O", "2i", 0.0886, 0.1317, 0.887], ["O", "2i", 0.0887, 0.6315, 0.387], ["O", "2i", 0.1094, 0.6458, 0.0139], ["O", "2i", 0.1103, 0.1475, 0.5154], ["O", "2i", 0.1317, 0.345, 0.2349], ["O", "2i", 0.1318, 0.8452, 0.7348], ["O", "2i", 0.2442, 0.9525, 0.3635], ["O", "2i", 0.2447, 0.4518, 0.8629], ["O", "2i", 0.2551, 0.0494, 0.1371], ["O", "2i", 0.2552, 0.5479, 0.637], ["O", "2i", 0.3667, 0.1546, 0.7648], ["O", "2i", 0.3678, 0.6529, 0.2649], ["O", "2i", 0.3896, 0.3528, 0.4847], ["O", "2i", 0.3895, 0.8528, 0.9837], ["O", "2i", 0.4098, 0.8668, 0.612], ["O", "2i", 0.4113, 0.368, 0.1122]], "relaxed_in": "r²SCAN", "starting_structure": "an ordered model of a disordered alloy, made by putting other elements into a structure from the Materials Project or the Crystallography Open Database and relaxing it with the learned potential PET-OMat"}, "ground_state": {"method": "r²SCAN", "program": "dft", "energy_above_hull_meV_per_atom": 0, "magnetic_order": "none"}, "notes_on_the_results": {"notes": ["Every transition is moved up by 1.09 eV, which makes the least direct gap 5.66 eV, as in HSE06. The band gap in HSE06 is 5.59 eV, and without phonons nothing is absorbed between the two.", "The transition across r²SCAN's least direct gap, at a point near k = (0.4, −0.4, 0.32), is weak: its Kane energy 2|p|²/m is 0.52 eV, as a mean over polarisations. The first transition at that point whose mean Kane energy is 1 eV or more lies 1.47 eV higher.", "Some polarisation reaches 1 per μm at 5.66 eV, and at 6.20 eV all of them do, a spread of 0.54 eV. The first polarisation lies at 51° from a and the last at 36° from b, 88° apart.", "Up to 13 eV, the mean ε₂, smoothed, has a peak of 7.1 at 10.8 eV.", "The onsets share the error of HSE06's gap. In our tests on crystals other than halides to which it gave 4 to 6 eV, HSE06 missed 14 measured band gaps by 0.4 eV on average, nearly always too narrow, and 28 edges of absorption by as much, either way."]}, "run_times": {"this_property": ["HSE06 single point with band energies (48 atoms, 12 k-points, bands at 6 k-points): 69 s on 32 vCPUs (AMD EPYC).", "r²SCAN single point with independent-particle optics, 2 runs (48 atoms, 36 k-points): 54 s (1 k-point for the optics, 163 empty bands) and 34 min (207 empty bands) on 16 vCPUs (AMD EPYC).", "Together these used 9.9 vCPU-hours."]}}